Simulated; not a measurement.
{"formula": "K3Ce2NpSe6", "space_group": "C2/m", "property": "orbital make-up of the electronic states", "method": {"name": "r²SCAN+rVV10, with Löwdin's projections of the states", "program": "our DFT code", "known_error": "In our tests on 61 crystals, our DFT code and VASP agreed within 0.05 eV on a centre and 1 point on a share nine times in ten, but another choice of orbitals often changes a share by 10 to 60% of itself, and typically moves a centre by 0.1 eV, or by 0.3 for an early metal's d and 0.7 for a metal's p."}, "notes": ["Our DFT code projects the states on free atoms' orbitals, made orthogonal by Löwdin's method, and our own script averages over energy, so counts and shares are approximate.", "A shell's centre is the mean energy of the middle 80% of its filled states, over all its element's atoms, and its marks are the means around their 10% and 90% points. Its count includes its share of the bonds, so a formally empty shell has one too.", "Energies are from the valence-band top, and states are counted down to −12 eV, or −17 for K 3p, Ce 5d, Np 6d and Se 4p. A shell may have gaps between its marks, so its centre is a mean and needn't be a level. Weight in a distant band can pull a mark far out, and the centre too.", "In reality the 5f states of Np are much changed by spin–orbit coupling and by correlation, which are left out, so their figures are only a rough guide.", "The shares of the highest filled and the lowest empty state are means over any states that are degenerate with them. Those within 0.3 eV can differ, since a flatter band nearby can outweigh that state.", "The rest of the states lies in shells that aren't named, such as most elements' outer s, or in no orbital, as between the atoms. Most metals' empty p shells aren't projected on, so their neighbours' counts and shares take in part of that weight.", "The d shells of Ce and Np are wide enough to take in part of the neighbours' states, so their weight in the filled states can be too high.", "These states are calculated without spin–orbit coupling, which would split Ce 4f and Se 4p.", "The remaining notes are on the crystal's structure and ground state.", "r²SCAN leaves the 4f electron of trivalent Ce at the Fermi level, which can make an insulator a metal. A partly filled 4f shell has several states in r²SCAN, and a calculation can end in one that is up to 0.1 eV per atom above the lowest.", "A partly filled 5f shell has several states in r²SCAN, and a calculation can end in one that is up to 0.1 eV per atom above the lowest, with another gap and another ranking of the magnetic orders.", "The ground state's moments on neptunium are the spins alone, without the orbital moments that spin–orbit coupling brings. The real moments on neptunium, and their order, may be quite different, or they may vanish.", "r²SCAN puts the filled 5f levels of neptunium too high and the empty ones too low, so the real gap may be much wider than r²SCAN's.", "r²SCAN+rVV10 can choose the wrong magnetic order, or give one to a crystal that really has none."], "caution": "The crystal's structure or ground state is in some doubt; see the notes after the results.", "structure": {"cell": {"a": 7.533, "b": 13.048, "c": 7.938, "beta": 108.44}, "sites": [["K", "2a", 0, 0, 0], ["K", "4g", 0, 0.3326, 0], ["Ce", "4h", 0, 0.1666, 0.5], ["Np", "2d", 0, 0.5, 0.5], ["Se", "4i", 0.2408, 0, 0.7131], ["Se", "8j", 0.2361, 0.3348, 0.713]], "relaxed_in": "r²SCAN+rVV10", "starting_structure": "a calculated one from the Alexandria database"}, "values": {"filled_shells": {"K 3p": {"electrons_per_atom": 6.0, "centre_eV": -14.41, "lower_mark_eV": -14.5, "upper_mark_eV": -14.3}, "Ce 5d": {"electrons_per_atom": 1.7, "centre_eV": null, "lower_mark_eV": null, "upper_mark_eV": -2.4}, "Ce 4f": {"electrons_per_atom": 1.2, "centre_eV": -0.24, "lower_mark_eV": -2.1, "upper_mark_eV": 0.0}, "Np 6d": {"electrons_per_atom": 1.9, "centre_eV": null, "lower_mark_eV": null, "upper_mark_eV": -2.5}, "Np 5f": {"electrons_per_atom": 4.2, "centre_eV": -0.78, "lower_mark_eV": -2.2, "upper_mark_eV": -0.5}, "Se 4p": {"electrons_per_atom": 4.8, "centre_eV": -2.76, "lower_mark_eV": -3.7, "upper_mark_eV": -2.0}}, "shares_within_0.3_eV_of_the_valence_band_top_percent": {"Ce 4f": 99, "Np 5f": 1}, "shares_within_0.3_eV_of_the_conduction_band_bottom_percent": {"Ce 4f": 84, "Ce 5d": 6, "Np 6d": 4, "Np 5f": 2, "Se 4p": 2, "the rest": 2}, "shares_of_the_highest_filled_state_percent": {"Ce 4f": 100}, "shares_of_the_lowest_empty_state_percent": {"Ce 5d": 50, "Np 6d": 26, "Se 4p": 7, "Ce 4f": 1, "the rest": 15}, "other_spins_edge_below_the_valence_band_top_eV": 1.66, "other_spins_edge_above_the_conduction_band_bottom_eV": 0.28, "top_and_bottom_have_opposite_spins": false}, "ground_state": {"method": "r²SCAN+rVV10", "program": "our DFT code", "energy_above_hull_meV_per_atom": 0, "magnetic_order": "ferromagnetic", "kind_of_order_is_decided_in_this_method": false}, "notes_on_the_results": {"notes": ["Part of Ce 5d lies far down, among the s bands, which pull its lower mark down to −11.4 eV, and can pull its centre too, which comes out at −3.76 eV, so neither is given as a value.", "Part of Np 6d lies far down, among the s bands, which pull its lower mark down to −12.7 eV, and can pull its centre too, which comes out at −4.19 eV, so neither is given as a value.", "The highest energy at which K 3p holds most of the states is −14.34 eV, and the next band begins 1.05 eV above that.", "The remaining notes are on the crystal's structure and ground state.", "The magnetic order is undecided, since the lowest states are too close to rank with confidence.", "The gap depends on the order: in r²SCAN+rVV10 and on the same k-points, another state, with opposed spins and no net moment, has a gap that is 0.05 eV wider."]}, "run_times": {"this_property": ["Our DFT code, r²SCAN+rVV10 single point with density of states (12 atoms, 100 k-points, 648-point k-mesh for the density of states, spin-polarised): 4.8 min on 16 vCPUs (Intel Xeon)."]}}